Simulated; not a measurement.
{"formula": "Lu2(SO4)3", "space_group": "R-3c", "property": "spin–orbit splittings at the band edges", "method": {"name": "r²SCAN with spin–orbit coupling", "program": "dft", "known_error": "In our tests on 11 semiconductors with no atom heavier than tellurium, r²SCAN's split-off energies were typically 5% under the measured ones (in Carrier and Wei, arXiv:cond-mat/0403409), while its gaps are usually too narrow, and its spin splittings have had only one test against measurement (Sakano et al., arXiv:1205.3005)."}, "notes": ["The bands, and so the gap, were made self-consistent with spin–orbit coupling, with no atom moved.", "The crystal has an inversion, which with time reversal keeps every level twofold, so no band's spins are split.", "r²SCAN puts lutetium's filled 4f level too high, so it may form the valence top here or mix into it, where a real crystal's doesn't.", "The remaining notes are on the crystal's structure and ground state.", "The gap in r²SCAN is typically 20 to 30% too narrow, by our tests."], "values": {"r²SCAN_gap_without_the_coupling_eV": 6.67, "r²SCAN_gap_with_the_coupling_eV": 6.67, "valence_top_at": "Γ", "conduction_bottom_at": "Γ", "valence_spin_splitting_meV": 0, "valence_spin_splitting_coefficient_α_eV_Å": 0, "conduction_spin_splitting_meV": 0, "conduction_spin_splitting_coefficient_α_eV_Å": 0}, "structure": {"cell": {"a": 9.074, "c": 23.416}, "sites": [["Lu", "12c", 0, 0, 0.1438], ["S", "18e", 0.2855, 0, 0.25], ["O", "36f", 0.0283, 0.2071, 0.1993], ["O", "36f", 0.0296, 0.2122, 0.9081]], "relaxed_in": "r²SCAN", "starting_structure": "a calculated one from the Materials Project"}, "ground_state": {"method": "r²SCAN", "program": "dft", "energy_above_hull_meV_per_atom": 0, "magnetic_order": "none"}, "notes_on_the_results": {"notes": ["Without the coupling, neither edge is a threefold level that lies clear of the other bands, so no split-off energy is given.", "The remaining notes are on the crystal's structure and ground state.", "An estimate puts this formula's other structure higher. It rests on a stored DFT result in the DFT code's r²SCAN+rVV10, shifted by a fit to the scale of the DFT code's r²SCAN. Only the shift depends on a structure that a learned potential relaxed."]}, "run_times": {"this_property": ["r²SCAN+SOC single point with band energies (34 atoms, 16 k-points, with a search for the band edges over many further k-points): 48 s on 16 vCPUs (Intel Xeon)."]}}